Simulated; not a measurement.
{"formula": "Sr3TiTa4O15", "space_group": "Pc", "property": "orbital make-up of the electronic states", "method": {"name": "r²SCAN, with Löwdin's projections of the states", "program": "our DFT code", "known_error": "In our tests on 61 crystals, our DFT code and VASP agreed within 0.05 eV on a centre and 1 point on a share nine times in ten, but another choice of orbitals often changes a share by 10 to 60% of itself, and typically moves a centre by 0.1 eV, or by 0.3 for an early metal's d and 0.7 for a metal's p."}, "notes": ["Our DFT code projects the states on free atoms' orbitals, made orthogonal by Löwdin's method, and our own script averages over energy, so counts and shares are approximate.", "A shell's centre is the mean energy of the middle 80% of its filled states, over all its element's atoms, and its marks are the means around their 10% and 90% points. Its count includes its share of the bonds, so a formally empty shell has one too.", "What a shell has below the lowest energy that is counted, as in the 2s bands of N, O and F, is left out, so its count can be short.", "Energies are from the valence-band top, and states are counted down to −12 eV. A shell may have gaps between its marks, so its centre is a mean and needn't be a level. Weight in a distant band can pull a mark far out, and the centre too.", "The shares of the highest filled and the lowest empty state are means over any states that are degenerate with them. Those within 0.3 eV can differ, since a flatter band nearby can outweigh that state.", "The rest of the states lies in shells that aren't named, such as most elements' outer s, or in no orbital, as between the atoms. Most metals' empty p shells aren't projected on, so their neighbours' counts and shares take in part of that weight.", "The empty d shell of Sr is projected on for the shares, and not for the counts.", "The d shell of Sr is wide enough to take in part of the neighbours' states, so its weight in the filled states can be too high.", "These states are calculated without spin–orbit coupling, which would split Ta 5d.", "The remaining notes are on the crystal's structure and ground state.", "The gap in r²SCAN is typically 20 to 30% too narrow, by our tests."], "caution": "The crystal's structure or ground state is in some doubt; see the notes after the results.", "structure": {"cell": {"a": 3.917, "b": 12.502, "c": 12.494, "beta": 89.86}, "sites": [["Sr", "2a", 0, 0.035, 0], ["Sr", "2a", 0.0027, 0.2489, 0.3669], ["Sr", "2a", 0.9993, 0.3789, 0.6578], ["Ti", "2a", 0.4829, 0.175, 0.5709], ["Ta", "2a", 0.4968, 0.2454, 0.8636], ["Ta", "2a", 0.5064, 0.3307, 0.1503], ["Ta", "2a", 0.5058, 0.4637, 0.4372], ["Ta", "2a", 0.5071, 0.0403, 0.2763], ["O", "2a", 0.0053, 0.2447, 0.8669], ["O", "2a", 0.008, 0.0437, 0.2954], ["O", "2a", 0.0071, 0.3307, 0.1691], ["O", "2a", 0.0073, 0.451, 0.4543], ["O", "2a", 0.0135, 0.1729, 0.5702], ["O", "2a", 0.5087, 0.0219, 0.6379], ["O", "2a", 0.5118, 0.1102, 0.4341], ["O", "2a", 0.507, 0.4746, 0.0917], ["O", "2a", 0.507, 0.3831, 0.3078], ["O", "2a", 0.5086, 0.2525, 0.7098], ["O", "2a", 0.5063, 0.0885, 0.8727], ["O", "2a", 0.5073, 0.187, 0.2337], ["O", "2a", 0.5084, 0.2464, 1.025], ["O", "2a", 0.5096, 0.3172, 0.5126], ["O", "2a", 0.5093, 0.4053, 0.8608]], "relaxed_in": "r²SCAN", "starting_structure": "a calculated one from the Materials Project"}, "values": {"filled_shells": {"Ti 3d": {"electrons_per_atom": 2.0, "centre_eV": -3.11, "lower_mark_eV": -4.5, "upper_mark_eV": -1.5}, "Ta 5d": {"electrons_per_atom": 2.3, "centre_eV": -4.01, "lower_mark_eV": -5.4, "upper_mark_eV": -2.2}, "O 2p": {"electrons_per_atom": 5.0, "centre_eV": -2.47, "lower_mark_eV": -4.8, "upper_mark_eV": -0.7}}, "shares_within_0.3_eV_of_the_valence_band_top_percent": {"O 2p": 97, "Sr 4d": 1, "the rest": 1}, "shares_within_0.3_eV_of_the_conduction_band_bottom_percent": {"Ta 5d": 49, "Ti 3d": 41, "O 2p": 8, "Sr 4d": 2, "the rest": 1}, "shares_of_the_highest_filled_state_percent": {"O 2p": 98, "Sr 4d": 1, "the rest": 1}, "shares_of_the_lowest_empty_state_percent": {"Ta 5d": 48, "Ti 3d": 43, "O 2p": 6, "Sr 4d": 1, "the rest": 1}}, "ground_state": {"method": "r²SCAN", "program": "our DFT code", "energy_above_hull_meV_per_atom": 34, "magnetic_order": "none"}, "notes_on_the_results": {"notes": ["The remaining notes are on the crystal's structure and ground state.", "The crystal's relaxation moved far from the starting structure."]}, "run_times": {"this_property": ["Our DFT code, r²SCAN single point with density of states, 2 runs (46 atoms, 63 k-points, 350-point k-mesh for the density of states): 8.0 to 10 min each on 16 vCPUs (Intel Xeon).", "Of these, the runs added for the analysis of the shells (methods run: r²SCAN) used 2.7 vCPU-hours.", "Of these, the runs added for the analysis of the band edges (methods run: r²SCAN) used 2.1 vCPU-hours.", "A calculation may also rest on runs that weren't added for it."]}}